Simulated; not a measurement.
{"formula": "Ba3Pt2Zn2", "space_group": "Immm", "property": "relaxed structure and formation energy", "method": {"name": "r²SCAN", "program": "our DFT code", "known_error": "On alloys and other crystals with few anions or none in our tests, it missed measured formation enthalpies by 0.05 eV per atom and volumes by 1.5% on average. Its competing phases and elements may have used any of our builds. Put on one zero, their energies agreed within 0.13 meV per atom in nine of ten, but about one magnetic run in fifty ended in another state."}, "notes": ["A learned potential took the relaxation's first steps, and DFT finished it. No distortion of lower symmetry was looked for, except any that an order of spins or orbitals brings, so the crystal may be unstable against one.", "The values with spin–orbit coupling rest on a further run, with no atom moved. All the others leave it out. In our tests on six compounds, our DFT code and VASP differed by 0.01 eV per atom on average in the coupling's effect on the formation energy.", "The hull is built from a list of measured and predicted phases of these elements, in the same method. Most of those were relaxed by a learned potential and then loosely by DFT, which in a few left the potential's cell as it was.", "In our tests the cohesive energies of 22 transition metals missed by 0.4 eV per atom on average, and a compound carries its elements' errors in proportion.", "The states at the Fermi level are averaged over about 0.1 eV.", "A label such as Ba1 counts that element's sites, in the structure's order.", "The formation energy is relative to bcc Ba, fcc Pt and hcp Zn.", "Our list of phases has no other structure of this formula, so none was compared."], "structure": {"cell": {"a": 4.443, "b": 4.64, "c": 19.725}, "sites": [["Ba", "2a", 0, 0, 0], ["Ba", "4j", 0.5, 0, 0.1868], ["Pt", "4j", 0.5, 0, 0.3658], ["Zn", "4i", 0, 0, 0.4326]], "relaxed_in": "r²SCAN", "before_relaxation": {"source": "a calculated one from the Alexandria database", "space_group": "Immm", "cell": {"a": 4.472, "b": 4.687, "c": 19.977}, "sites": [["Ba", "2a", 0, 0, 0], ["Ba", "4j", 0.5, 0, 0.1863], ["Pt", "4j", 0.5, 0, 0.3652], ["Zn", "4i", 0, 0, 0.4328]]}}, "values": {"formation_energy_eV_per_atom": -0.631, "energy_above_hull_meV_per_atom": 38, "cohesive_energy_eV_per_atom": 3.55, "band_gap_eV": 0.0, "states_at_fermi_level_per_eV_per_atom": 0.6, "unenhanced_sommerfeld_coefficient_mJ_per_K2_per_mol_of_atoms": 1.41, "density_g_per_cm3": 7.62, "volume_Å3_per_atom": 29.04, "magnetic_order": "none", "formation_energy_with_spin_orbit_eV_per_atom": -0.602, "band_gap_with_spin_orbit_eV": 0.0, "states_at_fermi_level_with_spin_orbit_per_eV_per_atom": 0.55, "dimensions_of_bonding": 3, "is_polar": false, "nearest_neighbours_Å": {"Pt–Zn": 2.58, "Ba–Zn": 3.31}, "neighbours": {"Ba1": "8 Zn at 3.48 Å and 4 Pt at 3.52 Å", "Ba2": "2 Zn at 3.31 Å, 5 Pt (4 at 3.38 and 1 at 3.53 Å) and 4 Ba at 4.07 Å", "Pt": "2 Zn at 2.58 Å (119° apart) and 7 Ba (4 at 3.38, 2 at 3.52 and 1 at 3.53 Å)", "Zn": "2 Pt at 2.58 Å, 1 Zn at 2.66 Å and 6 Ba (2 at 3.31 and 4 at 3.48 Å)"}, "lowest_mixture_of_other_formulas": [{"formula": "Ba2PtZn", "space_group": "R3m", "share_of_atoms": 0.571, "formation_energy_eV_per_atom": -0.618, "structure_is_from": "Alexandria"}, {"formula": "BaPtZn", "space_group": "P6_3/mmc", "share_of_atoms": 0.429, "formation_energy_eV_per_atom": -0.738, "structure_is_from": "OQMD"}], "energy_above_that_mixture_meV_per_atom": 38}, "notes_on_the_results": {"notes": ["No lower state came from starting with parallel or opposed spins."]}, "run_times": {"relaxation_and_ground_state": ["The learned potential PET-MAD, first guess at the structure, which DFT may not use (7 atoms): 12 s on 4 vCPUs (Intel Xeon).", "Our DFT code, r²SCAN single point, 10 runs (7 atoms): from 7 s (160 k-points, light settings) to 22 s (160 k-points, spin-polarised, light settings) on 4 vCPUs (AMD EPYC), summing to 2.3 min.", "Our DFT code, r²SCAN single point, 3 runs (14 atoms, spin-polarised, light settings): from 13 s (120 k-points) to 21 s (100 k-points) on 16 vCPUs (AMD EPYC), summing to 47 s.", "Our DFT code, r²SCAN relaxation (7 atoms, 200 k-points, 6 steps): 10 s on 16 vCPUs (AMD EPYC).", "Our DFT code, r²SCAN single point with band energies (7 atoms, 243 k-points, bands at 220 k-points): 8 s on 16 vCPUs (AMD EPYC).", "Our DFT code, r²SCAN single point with density of states (7 atoms, 147 k-points, 1,176-point k-mesh for the density of states): 8 s on 16 vCPUs (AMD EPYC).", "Our DFT code, r²SCAN+SOC single point with density of states (7 atoms, 147 k-points, 1,176-point k-mesh for the density of states): 28 s on 16 vCPUs (AMD EPYC).", "Together these used 37 vCPU-minutes."]}}